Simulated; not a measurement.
{"formula": "Nb3WS8", "space_group": "R3m", "property": "orbital make-up of the electronic states", "method": {"name": "r²SCAN+rVV10, with Löwdin's projections of the states", "program": "our DFT code", "known_error": "In our tests on 61 crystals, our DFT code and VASP agreed within 0.05 eV on a centre and 1 point on a share nine times in ten, but another choice of orbitals often changes a share by 10 to 60% of itself, and typically moves a centre by 0.1 eV, or by 0.3 for an early metal's d and 0.7 for a metal's p."}, "notes": ["Our DFT code projects the states on free atoms' orbitals, made orthogonal by Löwdin's method, and our own script averages over energy, so counts and shares are approximate.", "A shell's centre is the mean energy of the middle 80% of its filled states, over all its element's atoms, and its marks are the means around their 10% and 90% points. Its count includes its share of the bonds, so a formally empty shell has one too.", "Energies are from the Fermi level, and states are counted down to −17 eV. A shell may have gaps between its marks, so its centre is a mean and needn't be a level. Weight in a distant band can pull a mark far out, and the centre too.", "Densities of states are of both spins, and are converged to about 5%, except beside narrow peaks and in dips. Those at the Fermi level are averaged over about 0.1 eV, so beside a steep edge they take in its tail.", "The rest of the states lies in shells that aren't named, such as most elements' outer s, or in no orbital, as between the atoms. Most metals' empty p shells aren't projected on, so their neighbours' counts and shares take in part of that weight.", "These states are calculated without spin–orbit coupling, which would split W 5d.", "The remaining notes are on the crystal's structure and ground state.", "r²SCAN+rVV10 can give a metal moments that are too large, or that the real one lacks, and can choose the wrong order."], "caution": "The crystal's structure or ground state is in some doubt; see the notes after the results.", "structure": {"cell": {"a": 3.299, "c": 73.476}, "sites": [["Nb", "3a", 0, 0, 0], ["Nb", "3a", 0, 0, 0.2497], ["Nb", "3a", 0, 0, 0.4994], ["W", "3a", 0, 0, 0.7497], ["S", "3a", 0, 0, 0.0624], ["S", "3a", 0, 0, 0.1037], ["S", "3a", 0, 0, 0.312], ["S", "3a", 0, 0, 0.3548], ["S", "3a", 0, 0, 0.5617], ["S", "3a", 0, 0, 0.6044], ["S", "3a", 0, 0, 0.8113], ["S", "3a", 0, 0, 0.8541]], "relaxed_in": "r²SCAN+rVV10", "starting_structure": "a calculated one from the Materials Project"}, "values": {"filled_shells": {"Nb 4d": {"electrons_per_atom": 4.0, "centre_eV": null, "lower_mark_eV": null, "upper_mark_eV": -0.7}, "W 5d": {"electrons_per_atom": 4.8, "centre_eV": null, "lower_mark_eV": null, "upper_mark_eV": -1.0}, "S 3p": {"electrons_per_atom": 4.4, "centre_eV": -3.38, "lower_mark_eV": -5.6, "upper_mark_eV": -1.5}}, "states_at_the_fermi_level_per_eV_per_atom": 0.42, "mean_states_per_eV_per_atom_in_ranges_from_the_fermi_level": {"−1.5 to 0 eV": 0.41, "−0.3 to 0 eV": 0.2, "0 to 0.3 eV": 0.47, "0 to 1.5 eV": 0.17}, "shares_at_the_fermi_level_percent": {"Nb 4d": 72, "S 3p": 20, "W 5d": 2, "the rest": 6}, "states_at_the_fermi_level_per_eV_per_atom_of_its_element": {"Nb 4d": 1.21, "W 5d": 0.12, "S 3p": 0.13}}, "ground_state": {"method": "r²SCAN+rVV10", "program": "our DFT code", "energy_above_hull_meV_per_atom": 18, "magnetic_order": "ferromagnetic", "kind_of_order_is_decided_in_this_method": false}, "notes_on_the_results": {"notes": ["Part of Nb 4d lies far down, among the s bands, which pull its lower mark down to −9.4 eV, and can pull its centre too, which comes out at −3.39 eV, so neither is given as a value.", "Part of W 5d lies far down, among the s bands, which pull its lower mark down to −9.1 eV, and can pull its centre too, which comes out at −3.64 eV, so neither is given as a value.", "Within 1.5 eV of the Fermi level the density of states, per eV and atom and averaged over about 0.1 eV, is highest (0.78) at −1.45 eV. Within 1.5 eV of the Fermi level it is lowest (0.048) at +1.45 eV.", "The remaining notes are on the crystal's structure and ground state.", "The magnetic order is undecided, since the lowest states are too close to rank with confidence."]}, "run_times": {"this_property": ["Our DFT code, r²SCAN+rVV10 single point with density of states, 2 runs (12 atoms, 23×23×23 k-mesh for the density of states, spin-polarised): 15 min (19×19×19 k-mesh) and 38 min (12×12×12 k-mesh) on 16 vCPUs (AMD EPYC)."]}}